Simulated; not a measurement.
{"material": "I4/mmm Y₂BiO₂(101) on Pm-3m FeCo(110)", "family": "joints between two conductors", "design": {"substrate": "FeCo", "film": "Y2BiO2", "fit": 1}, "method": "One abrupt interface between two stoichiometric slabs in vacuum, at 0 K, with the film strained to the substrate. Indices are on the axes of each space group's standard setting. Each crystal was relaxed beforehand in r²SCAN+rVV10 in VASP. The learned potential PET-MAD ranked its faces and endings, and with D3 chose the arrangement, and but for magnetic metals and some other magnets set the film's thinning and inner displacements and each slab's far face, which DFT holds as they are. r²SCAN+rVV10 in our DFT code (PAW, 480 eV, dipole correction) relaxed up to 6 Å on each side of the interface, and the same atoms of each slab alone, for up to three pairs of endings. The values are those of the pair with the highest work of separation less the cost of its two cuts, which is the potential's less what the bare slabs gain in DFT.", "check_against_measurements": {"summary": "The works were compared with published values for 30 pairs. The 6 pairs of solid elements, whose values rest on estimated surface energies, were 0.27 J/m² off (root mean square), but the 24 of a metal on a carbide, nitride or boride, mostly measured as liquid drops and then raised by 28% (the median by which the solid metals' calculated surface energies exceed their liquids' measured surface tensions), were 1.3 J/m² too high on average, and their differences hardly beat predicting none (1.15 against 1.26 J/m²). The work functions of 41 faces, nearly all of elements, were 0.31 eV off, and 0.11 eV too low on average. Works between other compounds, and the distance, are unchecked. About a fifth of the library was added after this comparison: most of its magnets, ordered alloys and semimetals, every crystal of over 24 atoms, and those with Pr, Nd or a noble gas.", "properties": {"work of separation": {"bar": "missed, with an error in a change of 1.18 J/m², against a bar of 0.45 and 1.44 for predicting no change", "least_change_taken_as_resolved": "1.45 J/m²"}, "contact potential": {"bar": "missed, with an error in a change of 0.41 eV, against a bar of 0.30 and 0.82 for predicting no change", "least_change_taken_as_resolved": "0.45 eV"}}}, "warnings": ["Nothing tests how far the two crystals would react in time, or whether this interface could be grown. Other faces, endings or oxygen contents can give very different values."], "substrate": {"formula": "FeCo", "space_group": "Pm-3m", "lattice_lengths_A": [2.828, 2.828, 2.828], "face": "(110)", "cells_in_the_ending": 1, "outer_planes_before_relaxing": "FeCo, FeCo at 2.0 Å", "on_the_relaxed_bare_face": "each element's outermost atom lies at a depth of 0.0 Å for Fe and 0.1 Å for Co", "bare_work_function_eV": 5.01}, "film": {"formula": "Y2BiO2", "space_group": "I4/mmm", "lattice_lengths_A": [3.855, 3.855, 13.401], "face": "(101)", "cells_in_the_ending": 1, "outer_planes_before_relaxing": "Bi, O at 0.9 Å, Y at 1.2 Å, Y at 2.5 Å", "on_the_relaxed_bare_face": "each element's outermost atom lies at a depth of 0.0 Å for Bi, 0.2 Å for O and 0.4 Å for Y", "note": "The lattice lengths are the unstrained crystal's, and the bare levels the strained film's.", "bare_work_function_eV": 3.88}, "fit": "2 cells of Y₂BiO₂(101) on 5 of FeCo(110), with [010] along [1-10], in 56.5 Å² and 100 atoms; the film is strained by +3.7% and +1.4% in the plane and −2.8% along its normal", "values": {"work_of_separation_J_per_m2": 1.98, "shortest_distance_across_A": 2.01, "contact_potential_eV": -1.13}, "standard_errors": {}, "definitions": {"work_of_separation_J_per_m2": "The energy to part the interface into two relaxed slabs, with the film still strained.", "shortest_distance_across_A": "The shortest distance between an atom of the substrate and one of the film.", "contact_potential_eV": "The film's work function less the substrate's, on the bare faces that join."}, "search": ["the learned potential PET-MAD, with D3's dispersion, relaxed 30 placings of 3 pairs of endings, and has a work of separation of 1.84 J/m² for this one", "FeCo ends, before relaxing and in one cell of its face, in FeCo, FeCo at 2.0 Å", "Y₂BiO₂ ends, before relaxing and in one cell of its face, in Bi, O at 0.9 Å, Y at 1.2 Å, Y at 2.5 Å", "the potential has no spin, and was given Cr in place of Fe and Ni in place of Co", "in the search, ferromagnetic FeCo kept its bulk's structure throughout"], "other_endings": ["in the same DFT with Y₂BiO₂ ending in Y, O at 0.3 Å, Bi at 1.2 Å, O at 2.2 Å, which ranks 0.52 J/m² behind: contact potential −2.43 eV and work of separation 1.55 J/m², with a bare work function of 2.59 eV for Y₂BiO₂ and Bi–Fe nearest across (its joined cell's furthest atom, of Bi, moved 2.65 Å; less sure, for a rearranged joined cell)", "in the same DFT with Y₂BiO₂ ending in O, Y at 0.3 Å, Y at 1.5 Å, O at 1.9 Å, which ranks 0.52 J/m² behind: contact potential −2.76 eV and work of separation 1.46 J/m², with a bare work function of 2.25 eV for Y₂BiO₂ and O–Fe nearest across (its joined cell's furthest atom, of O, moved 0.56 Å)"], "bonding": "shortest distance across 2.01 Å (O–Fe, the film's atom first); contacts within 1.17 times their covalent radii and 0.7 Å of both atoms' shortest: O–Fe 1.8 per nm² at 2.01 Å, O–Co 1.8 per nm² at 2.15 Å, Bi–Co 7.1 per nm² at 2.62–2.95 Å, Bi–Fe 7.1 per nm² at 2.66–2.91 Å, Y–Co 1.8 per nm² at 2.74 Å, Y–Fe 1.8 per nm² at 2.80 Å", "structure": {"cell_A": [[0.0, 3.999, 0.0], [-14.14, 0.0, 0.0], [0.0, 0.0, 38.4]], "symbols": "Fe Co Fe Co Fe Co Fe Co Fe Co Fe Co Fe Co Fe Co Fe Co Fe Co Fe Co Fe Co Fe Co Fe Co Fe Co Fe Co Fe Co Fe Co Fe Co Fe Co Fe Co Fe Co Fe Co Fe Co Fe Co Fe Co Fe Co Fe Co Fe Co Fe Co O Y Y O Bi O Y Y O Bi O Y Y O Bi O Y Y O Bi O Y Y O Bi O Y Y O Bi O Y Y O Bi O Y Y O Bi", "substrate_atoms": 60, "positions_from_the_learned_potential_A": [[-11.31, 2.0, 6.62], [-9.9, 0.0, 6.62], [-11.31, 0.0, 8.62], [-9.9, 2.0, 8.62], [-11.31, 2.0, 10.62], [-9.9, 0.0, 10.62], [-11.31, 0.0, 12.61], [-9.9, 2.0, 12.61], [-11.31, 2.0, 14.61], [-9.9, 0.0, 14.61], [-11.31, 0.0, 16.61], [-9.9, 2.0, 16.61], [-8.48, 2.0, 6.62], [-7.07, 0.0, 6.62], [-8.48, 0.0, 8.62], [-7.07, 2.0, 8.62], [-8.48, 2.0, 10.62], [-7.07, 0.0, 10.62], [-8.48, 0.0, 12.61], [-7.07, 2.0, 12.61], [-8.48, 2.0, 14.61], [-7.07, 0.0, 14.61], [-8.48, 0.0, 16.61], [-7.07, 2.0, 16.61], [-5.66, 2.0, 6.62], [-4.24, 0.0, 6.62], [-5.66, 0.0, 8.62], [-4.24, 2.0, 8.62], [-5.66, 2.0, 10.62], [-4.24, 0.0, 10.62], [-5.66, 0.0, 12.61], [-4.24, 2.0, 12.61], [-5.66, 2.0, 14.61], [-4.24, 0.0, 14.61], [-5.66, 0.0, 16.61], [-4.24, 2.0, 16.61], [-2.83, 2.0, 6.62], [-1.41, 0.0, 6.62], [-2.83, 0.0, 8.62], [-1.41, 2.0, 8.62], [-2.83, 2.0, 10.62], [-1.41, 0.0, 10.62], [-2.83, 0.0, 12.61], [-1.41, 2.0, 12.61], [-2.83, 2.0, 14.61], [-1.41, 0.0, 14.61], [-2.83, 0.0, 16.61], [-1.41, 2.0, 16.61], [0.0, 2.0, 6.62], [-12.73, 0.0, 6.62], [0.0, 0.0, 8.62], [-12.73, 2.0, 8.62], [0.0, 2.0, 10.62], [-12.73, 0.0, 10.62], [0.0, 0.0, 12.61], [-12.73, 2.0, 12.61], [0.0, 2.0, 14.61], [-12.73, 0.0, 14.61], [0.0, 0.0, 16.61], [-12.73, 2.0, 16.61], [-5.03, 1.75, 31.78], [-4.14, 3.75, 31.35], [-13.73, 3.75, 30.22], [-12.77, 1.75, 29.95], [-2.31, 1.74, 29.35], [-13.23, 3.75, 28.11], [-5.15, 3.75, 27.73], [-0.81, 3.76, 26.64], [-13.93, 1.75, 26.35], [-3.55, 1.74, 25.43], [-0.24, 3.74, 24.51], [-13.36, 1.73, 24.22], [-1.9, 3.71, 23.08], [-0.88, 1.71, 22.76], [-4.56, 1.71, 22.04], [-1.32, 3.68, 20.95], [-0.42, 1.68, 20.61], [-2.97, 3.63, 19.5], [-2.06, 1.65, 19.24], [-5.61, 1.8, 18.76], [-12.1, 3.75, 31.78], [-11.21, 1.75, 31.35], [-6.66, 1.75, 30.22], [-5.7, 3.75, 29.95], [-9.38, 3.74, 29.35], [-6.16, 1.75, 28.11], [-12.22, 1.75, 27.73], [-7.88, 1.76, 26.64], [-6.86, 3.75, 26.35], [-10.62, 3.74, 25.43], [-7.31, 1.74, 24.51], [-6.29, 3.73, 24.22], [-8.92, 1.77, 22.99], [-7.91, 3.76, 22.7], [-11.55, 3.75, 22.06], [-8.33, 1.8, 20.84], [-7.36, 3.8, 20.57], [-9.75, 1.83, 19.15], [-8.73, 3.85, 18.8], [-12.58, 3.67, 18.89]], "relaxed_positions_A": [[-11.31, 2.0, 6.62], [-9.9, 0.0, 6.62], [-11.31, 0.0, 8.62], [-9.9, 2.0, 8.62], [-11.31, 2.0, 10.62], [-9.9, 0.0, 10.62], [-11.32, -0.0, 12.62], [-9.9, 2.0, 12.6], [-11.35, 2.0, 14.59], [-9.87, -0.0, 14.57], [-11.19, -0.0, 16.54], [-9.87, 2.0, 16.39], [-8.48, 2.0, 6.62], [-7.07, 0.0, 6.62], [-8.48, 0.0, 8.62], [-7.07, 2.0, 8.62], [-8.48, 2.0, 10.62], [-7.07, 0.0, 10.62], [-8.48, -0.0, 12.61], [-7.07, 2.0, 12.6], [-8.45, 2.0, 14.6], [-7.07, -0.0, 14.63], [-8.53, -0.01, 16.91], [-7.08, 2.0, 16.54], [-5.66, 2.0, 6.62], [-4.24, 0.0, 6.62], [-5.66, 0.0, 8.62], [-4.24, 2.0, 8.62], [-5.66, 2.0, 10.62], [-4.24, 0.0, 10.62], [-5.67, -0.0, 12.61], [-4.24, 2.0, 12.6], [-5.67, 2.0, 14.62], [-4.28, -0.0, 14.55], [-5.65, -0.0, 16.69], [-4.22, 2.0, 16.52], [-2.83, 2.0, 6.62], [-1.41, 0.0, 6.62], [-2.83, 0.0, 8.62], [-1.41, 2.0, 8.62], [-2.83, 2.0, 10.62], [-1.41, 0.0, 10.62], [-2.82, -0.0, 12.6], [-1.4, 2.0, 12.61], [-2.8, 2.0, 14.59], [-1.38, -0.0, 14.6], [-2.87, -0.0, 16.36], [-1.51, 2.0, 16.78], [0.0, 2.0, 6.62], [-12.73, 0.0, 6.62], [0.0, 0.0, 8.62], [-12.73, 2.0, 8.62], [0.0, 2.0, 10.62], [-12.73, 0.0, 10.62], [0.01, -0.0, 12.61], [-12.74, 2.0, 12.62], [-0.01, 2.0, 14.71], [-12.73, -0.0, 14.65], [-0.07, -0.0, 16.62], [-12.69, 2.0, 16.68], [-5.07, 2.0, 31.72], [-4.19, 4.0, 31.29], [-13.77, 4.01, 30.15], [-12.81, 2.0, 29.88], [-2.35, 1.99, 29.28], [-13.27, 4.01, 28.04], [-5.19, 4.01, 27.66], [-0.85, 4.02, 26.57], [-13.97, 2.0, 26.28], [-3.6, 2.0, 25.36], [-0.28, 4.0, 24.44], [-13.4, 1.98, 24.15], [-1.87, 3.99, 22.93], [-0.84, 1.99, 22.62], [-4.5, 1.99, 22.08], [-1.34, 3.99, 20.78], [-0.36, 1.99, 20.47], [-2.84, 3.99, 19.17], [-1.87, 1.99, 18.91], [-5.52, 1.99, 18.79], [-12.14, 4.0, 31.72], [-11.26, 2.0, 31.29], [-6.7, 2.01, 30.15], [-5.74, 4.0, 29.88], [-9.42, 3.99, 29.28], [-6.2, 2.01, 28.04], [-12.26, 2.01, 27.66], [-7.92, 2.02, 26.57], [-6.9, 4.0, 26.28], [-10.67, 4.0, 25.36], [-7.35, 2.0, 24.44], [-6.33, 3.98, 24.15], [-8.94, 1.99, 22.92], [-7.91, 3.99, 22.63], [-11.54, 3.99, 22.18], [-8.4, 1.99, 20.78], [-7.4, 3.99, 20.5], [-9.89, 1.99, 19.13], [-8.88, 3.99, 18.89], [-12.54, 3.99, 18.84]], "largest_force_eV_per_A": 0.062}, "run_times": ["structure search with the learned potential PET-MAD and D3 (100 atoms): 185 s on 16 vCPUs (AMD EPYC).", "r²SCAN+rVV10 relaxation of a slab in our DFT code, 7 runs (40 to 100 atoms): 33 to 2,732 s each on 16 vCPUs (AMD EPYC, Intel Xeon).", "r²SCAN+rVV10 single point of a slab in our DFT code, 7 runs (40 to 100 atoms): 29 to 635 s each on 16 vCPUs (AMD EPYC, Intel Xeon).", "r²SCAN+rVV10 relaxation of a slab in our DFT code (100 atoms): 3,395 s on 16 vCPUs (AMD EPYC)."]}